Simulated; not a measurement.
{"formula": "Cs5AuI4", "space_group": "I4/m", "property": "Mössbauer parameters", "of": {"nucleus": "197Au"}, "method": {"name": "r²SCAN+rVV10", "program": "dft", "known_error": "Those of linear gold(I) were 11 to 38% too small, and those of square-planar gold(III) up to 1.9 mm/s off, most of all where the measured one is near zero."}, "notes": ["Spin–orbit coupling is left out, which can move the gradients at and beside Au and I. In our tests it moved some heavy elements' by next to nothing, and Bi's in Bi₂Se₃ by over half.", "The line was fitted to shifts from −1.47 to +2.45 mm/s, so one outside that range may be further off.", "The remaining notes are on the crystal's structure and ground state.", "In our tests on compounds of Rh, Ir, Pd, Pt or Au with oxygen or a halogen, the gap in r²SCAN+rVV10 was typically 30 to 50% narrower than HSE06's, which may itself be too wide.", "With spin–orbit coupling a gap in r²SCAN+rVV10 is usually too narrow, so it needn't be nearer the real one than the gap without."], "values": {"sites": {"Au": {"isomer_shift_mm_per_s": null, "quadrupole_splitting_mm_per_s": -0.05, "Vzz_1e21_V_per_m2": -0.47, "asymmetry": 0, "Vzz_axis": "along c (towards a neighbouring Cs)"}}}, "structure": {"cell": {"a": 11.968, "c": 7.595}, "sites": [["Cs", "2a", 0, 0, 0], ["Cs", "8h", 0.2117, 0.4029, 0], ["Au", "2b", 0, 0, 0.5], ["I", "8h", 0.0948, 0.6985, 0]], "relaxed_in": "r²SCAN+rVV10", "starting_structure": "a calculated one from the Alexandria database"}, "ground_state": {"method": "r²SCAN+rVV10", "program": "dft", "energy_above_hull_meV_per_atom": 61, "magnetic_order": "none"}, "notes_on_the_results": {"notes": ["The parameters are for atoms at rest. Velocities are for the γ ray of 77.3 keV. The splitting has the sign of eQVzz, for the ground level's tabulated quadrupole moment Q of +547 mb (Stone, IAEA, INDC(NDS)-0833, 2021).", "At Au the isomer shift comes out as +8.31 mm/s.", "By Löwdin's projections in the DFT code, Au's d orbitals hold 9.85 electrons, and dxy + dx²−y² − (dxz + dyz)/2 − dz² is −0.01, with z along the axis of Vzz. These counts move charge from anions to cations, so they compare only between sites with like neighbours, and to about 0.03 electron. A positive imbalance makes Vzz more positive, but uneven p orbitals, which aren't counted, often outweigh it.", "The isomer shift is against a source in Pt, from the density at the nucleus by a straight line that is fitted to the measured shifts of 12 sites. It misses those by nearly a fifth of their range, so the shift isn't given as a value."]}, "run_times": {"this_property": ["r²SCAN+rVV10 single point with electric field gradients (10 atoms, 96 k-points): 14 s on 4 vCPUs (Intel Xeon).", "r²SCAN+rVV10 single point (10 atoms, 96 k-points): 49 s on 4 vCPUs (Intel Xeon).", "Together these used 4.2 vCPU-minutes."]}}